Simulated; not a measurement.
{"formula": "CaAgIn2Br5", "space_group": "Cmc2_1", "property": "Bader charges", "method": {"name": "r²SCAN+rVV10, with Bader's analysis of the density", "program": "our DFT code", "known_error": "In our tests on over 100 crystals, our DFT code's and VASP's mean charges of an element differed by 0.01 e in the median, and by about 0.3 e at most, in perchlorates, where our DFT code's match a calculation with all the electrons."}, "notes": ["Sites are numbered by element in the order of the structure's list, and are given only where an element's atoms differ by 0.05 e or more.", "A Bader charge is not an oxidation state: in a salt it's usually smaller, and in an alloy it also counts how the atoms share the space.", "Our own script averages the atoms' charges, and gives any maximum of the density on a bond between two like atoms of a non-metal or metalloid to those atoms.", "The remaining notes are on the crystal's structure and ground state.", "r²SCAN+rVV10 puts Cu's and Ag's filled d levels too high, so such a compound's gap is typically 1 to 2 eV too narrow, and can close."], "structure": {"cell": {"a": 4.304, "b": 18.565, "c": 13.802}, "sites": [["Ag", "4a", 0, 0.0413, 0], ["Ca", "4a", 0, 0.2951, 0.4165], ["In", "4a", 0, 0.3733, 0.1153], ["In", "4a", 0, 0.3934, 0.7558], ["Br", "4a", 0, 0.0093, 0.6749], ["Br", "4a", 0, 0.1398, 0.4287], ["Br", "4a", 0, 0.1937, 0.0587], ["Br", "4a", 0, 0.2127, 0.776], ["Br", "4a", 0, 0.4507, 0.388]], "relaxed_in": "r²SCAN+rVV10", "starting_structure": "a calculated one from the Alexandria database"}, "values": {"mean_charges_e": {"Ag": 0.45, "Ca": 1.56, "In": 0.74, "Br": -0.7}, "charges_of_unlike_sites_e": {"Br1": -0.62, "Br2": -0.74, "Br3": -0.76, "Br4": -0.78, "Br5": -0.61}, "mean_basin_volumes_Å3": {"Ag": 22.6, "Ca": 13.8, "In": 30.0, "Br": 35.9}}, "ground_state": {"method": "r²SCAN+rVV10", "program": "our DFT code", "energy_above_hull_meV_per_atom": 64, "magnetic_order": "none"}, "run_times": {"this_property": ["Our DFT code, r²SCAN+rVV10 single point with Bader charges (18 atoms, 80 k-points): 33 s on 16 vCPUs (Intel Xeon)."]}}